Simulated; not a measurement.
{"formula": "NaLiRuF6", "space_group": "C2/c", "property": "orbital make-up of the electronic states", "method": {"name": "r²SCAN, with Löwdin's projections of the states", "program": "our DFT code", "known_error": "In our tests on 61 crystals, our DFT code and VASP agreed within 0.05 eV on a centre and 1 point on a share nine times in ten, but another choice of orbitals often changes a share by 10 to 60% of itself, and typically moves a centre by 0.1 eV, or by 0.3 for an early metal's d and 0.7 for a metal's p."}, "notes": ["Our DFT code projects the states on free atoms' orbitals, made orthogonal by Löwdin's method, and our own script averages over energy, so counts and shares are approximate.", "A shell's centre is the mean energy of the middle 80% of its filled states, over all its element's atoms, and its marks are the means around their 10% and 90% points. Its count includes its share of the bonds, so a formally empty shell has one too.", "What a shell has below the lowest energy that is counted, as in the 2s bands of N, O and F, is left out, so its count can be short.", "Energies are from the valence-band top, and states are counted down to −12 eV. A shell may have gaps between its marks, so its centre is a mean and needn't be a level. Weight in a distant band can pull a mark far out, and the centre too.", "The shares of the highest filled and the lowest empty state are means over any states that are degenerate with them. Those within 0.3 eV can differ, since a flatter band nearby can outweigh that state.", "The rest of the states lies in shells that aren't named, such as most elements' outer s, or in no orbital, as between the atoms. Most metals' empty p shells aren't projected on, so their neighbours' counts and shares take in part of that weight.", "The remaining notes are on the crystal's structure and ground state.", "r²SCAN can choose the wrong magnetic order, or give one to a crystal that really has none."], "caution": "The crystal's structure or ground state is in some doubt; see the notes after the results.", "structure": {"cell": {"a": 5.125, "b": 9.053, "c": 9.724, "beta": 90.29}, "sites": [["Na", "4a", 0, 0, 0], ["Li", "4e", 0, 0.3446, 0.25], ["Ru", "4e", 0, 0.6703, 0.25], ["F", "8f", 0.1456, 0.4892, 0.641], ["F", "8f", 0.172, 0.1771, 0.6425], ["F", "8f", 0.192, 0.1775, 0.1415]], "relaxed_in": "r²SCAN", "starting_structure": "a calculated one from the Alexandria database"}, "values": {"filled_shells": {"Ru 4d": {"electrons_per_atom": 5.6, "centre_eV": -4.09, "lower_mark_eV": -7.2, "upper_mark_eV": -0.3}, "F 2p": {"electrons_per_atom": 5.6, "centre_eV": -4.82, "lower_mark_eV": -6.7, "upper_mark_eV": -3.4}}, "shares_within_0.3_eV_of_the_valence_band_top_percent": {"Ru 4d": 72, "F 2p": 26, "the rest": 2}, "shares_within_0.3_eV_of_the_conduction_band_bottom_percent": {"Ru 4d": 76, "F 2p": 22, "the rest": 2}, "shares_of_the_highest_filled_state_percent": {"Ru 4d": 70, "F 2p": 28, "the rest": 1}, "shares_of_the_lowest_empty_state_percent": {"Ru 4d": 76, "F 2p": 22, "the rest": 2}, "other_spins_edge_below_the_valence_band_top_eV": 0.71, "other_spins_edge_above_the_conduction_band_bottom_eV": 1.83, "top_and_bottom_have_opposite_spins": false}, "ground_state": {"method": "r²SCAN", "program": "our DFT code", "energy_above_hull_meV_per_atom": 10, "magnetic_order": "ferromagnetic", "kind_of_order_is_decided_in_this_method": false}, "notes_on_the_results": {"notes": ["The remaining notes are on the crystal's structure and ground state.", "The crystal's relaxation began in space group P-31c with 18 atoms in the primitive cell, and didn't keep that symmetry.", "The magnetic order is undecided, since the lowest states are too close to rank with confidence.", "Without a U, the gap in r²SCAN of a compound with moments on an open d shell can be several times too narrow.", "The ground state leaves out spin–orbit coupling, which is strong on Ru, and can change or remove the moments, and with them the order and any gap."]}, "run_times": {"this_property": ["Our DFT code, r²SCAN single point with density of states (18 atoms, 147 k-points, 1,014-point k-mesh for the density of states, spin-polarised): 85 s on 16 vCPUs (Intel Xeon)."]}}